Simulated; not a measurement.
{"step": "Al–O + H₂ → Al–H + H–O", "site": "one of the stack's own Al–O bonds", "place": "1.0 Å into the amorphous Al₂O₃ from interface 1, amorphous ZrO₂ under amorphous Al₂O₃", "stack": "amorphous ZrO₂ on amorphous Al₂O₃", "series": ["the reactions of one bond (at Al124–O88, one of the stack's own Al–O bonds) in a stack of amorphous ZrO₂ on amorphous Al₂O₃, by the reagent", "the step X–Y + H₂ → X–H + H–Y (X and Y are the bond's own atoms), at the bonds of one interface in a stack of amorphous ZrO₂ on amorphous Al₂O₃, at interface 1, amorphous ZrO₂ under amorphous Al₂O₃"], "model": "The clean cell has 250 atoms and is 11.0 × 11.0 Å in the plane. It repeats 12 Å of amorphous ZrO₂ and 11 Å of amorphous Al₂O₃, with no vacuum. The periodic stack has 12 Å of amorphous ZrO₂ and 11 Å of amorphous Al₂O₃, with two abrupt interfaces and no hydrogen. Both glasses were melted and quenched together, with walls to keep their cations from mixing, on the learned potential NEP89, and then annealed on the learned potential PET-MAD, while a restraint kept the layers from polarising along the normal. This one was chosen from 8 that r²SCAN relaxed, by their energies, gaps, built-in fields and odd coordinations. It was made with Hf, of which Zr then replaced all. r²SCAN aged it by keeping whichever of 294 local disturbances lowered it, and relaxed its atoms and its period at a fixed area. The glass rearranged a little on that replacement, with atoms moving by up to 1.3 Å. It is one model of many possible local structures.", "method": "Plane-wave PAW DFT in our DFT code, with waves that fade out about a cutoff of 510 eV and end at 561, the one k-point (¼, ¼, ¼) and 0.01 eV of Gaussian smearing. A model of springs sketched routes for this step, with its possible partners and the sides from which they meet. A learned potential followed those, and proposed 3 routes. The meta-GGA r²SCAN took a single point at each one's top, and relaxed the ends of the lowest 1, with all atoms free in a fixed lattice. It ran a climbing-image nudged elastic band of five inner images on 1 of them. The screened hybrid HSE06 then relaxed that route's ends and band again. The values in the double range-separated hybrid HISS are single points on HSE06's structures. The values in r²SCAN+rVV10 and the GGA RPBE are single points on r²SCAN's structures. The periodic images of each stage's fitted dipole are removed by this study's own model of layered dielectrics. Every functional's start, top and end were solved with a search for lower electronic states. This is one step at one site of one model, and another mechanism can be lower. The energies have no vibrations, tunnelling or temperature.", "known_errors": "Against 10 measured activation energies of H₂'s reaction with dangling bonds and of the H's loss, with zero-point terms, HSE06 was 0.35 eV off on average (16% of their size). That missed our marks, but beat predicting no change between like cases. The others' mean misses were: HISS 0.36 eV (17%), r²SCAN 0.39 eV (18%). At the Si and Ge of a channel, its barriers counted from H₂ in the gas were on average 0.33 eV too low (21%), and its energies to free an H atom 0.48 eV too high (18%). Some of the measured barriers count from H₂ dissolved in the oxide, which could move that first error by 0.1 eV (6%) either way. Those are all in Si, SiGe, SiC or SiO₂, and no other material's, passivant's or step's energy was checked. In 162 cases drawn at random, a wider search from another seed found a top over 0.1 eV lower in r²SCAN for 11, by up to 1.05 eV (65% of its barrier). In 124 cases, VASP's r²SCAN barrier on the same structures differed by 0.01 eV on average (0.9%).", "conventions": "The reaction energy is the end's less the start's. Each is this route's own local minimum, with the reactants or the products side by side, and their lowest form can lie well under it. Atoms keep their numbers in the clean stack, but for added ones and the site's own H, which follow those, and z runs across the layers. Each near atom is given in one periodic image, so a bond may cross the cell's edge. An IAO charge is an atom's charge in our DFT code's intrinsic atomic orbitals.", "bonds_in_HSE06": {"broken": ["O88–Al124", "Al124–H252", "H251–H252"], "formed": ["O88–H252"]}, "barrier_eV": {"HSE06": 0.27, "HISS": 0.23, "r²SCAN": 0.32, "r²SCAN+rVV10": 0.33, "RPBE": 0.48}, "reverse_barrier_eV": {"HSE06": 0.37, "HISS": 0.35, "r²SCAN": 0.27, "r²SCAN+rVV10": 0.27, "RPBE": 0.31}, "reaction_energy_eV": {"HSE06": -0.1, "HISS": -0.12, "r²SCAN": 0.05, "r²SCAN+rVV10": 0.06, "RPBE": 0.17}, "eV over the neutral site alone and H₂ in the gas": {"start": {"HSE06": 1.85, "HISS": 1.9, "r²SCAN": 1.8, "r²SCAN+rVV10": 1.68, "RPBE": 2.04}, "top": {"HSE06": 2.13, "HISS": 2.13, "r²SCAN": 2.12, "r²SCAN+rVV10": 2.01, "RPBE": 2.52}, "end": {"HSE06": 1.76, "HISS": 1.78, "r²SCAN": 1.85, "r²SCAN+rVV10": 1.75, "RPBE": 2.21}}, "agreement_of_the_functionals": {"spread_of_the_barrier": "0.25 eV, or 93% of HSE06's barrier", "all_give_the_reaction_energy_one_sign": false}, "paths": {"HSE06": {"distance_along_it_angstrom": [0.0, 0.75, 1.44, 2.12, 2.54, 3.01, 3.42], "uncorrected_energy_eV": [0.0, 0.02, 0.2, 0.27, 0.11, -0.06, -0.09], "lengths_angstrom": {"O88–Al124": [1.95, 2.01, 2.44, 2.75, 2.74, 2.85, 2.87], "O88–H252": [2.04, 2.02, 1.79, 1.5, 1.1, 1.01, 1.0], "Al124–H251": [1.82, 1.77, 1.74, 1.67, 1.58, 1.57, 1.57], "Al124–H252": [1.7, 1.72, 1.7, 1.77, 1.94, 2.07, 2.1], "H251–H252": [0.76, 0.75, 0.77, 0.82, 1.08, 1.25, 1.27]}}, "r²SCAN": {"distance_along_it_angstrom": [0.0, 0.52, 1.17, 1.7, 2.07, 2.46, 2.85], "uncorrected_energy_eV": [0.0, 0.05, 0.27, 0.32, 0.22, 0.08, 0.05], "lengths_angstrom": {"O88–Al124": [1.94, 2.03, 2.5, 2.72, 2.73, 2.82, 2.85], "O88–H252": [2.05, 1.92, 1.73, 1.48, 1.15, 1.03, 1.02], "Al124–H251": [1.83, 1.78, 1.74, 1.66, 1.58, 1.57, 1.57], "Al124–H252": [1.7, 1.7, 1.7, 1.77, 1.9, 2.04, 2.07], "H251–H252": [0.76, 0.75, 0.77, 0.83, 1.03, 1.2, 1.24]}}}, "hydrogen's_vibrations_in_r²SCAN": {"moving_atoms_with_all_others_held": ["H251", "H252"], "harmonic_modes_per_cm": {"start": [447, 741, 835, 1240, 1555, 3957], "top": [248, 795, 948, 1466, 1759, 3024], "end": [721, 994, 1208, 1434, 1924, 2629], "H₂ in the gas": [4437]}, "note": "The top's unstable mode needs atoms that are held here, so it isn't among these, and the top's zero-point term keeps a mode too many.", "zero_point_energy_to_add_eV": {"barrier": {"H": -0.033, "D": -0.023}, "top_over_H₂_in_the_gas": {"H": 0.24, "D": 0.17}, "reverse_barrier": {"H": -0.041, "D": -0.029}, "reaction_energy": {"H": 0.008, "D": 0.006}}}, "rates": {"about": "Estimates as (kT/h) exp(−barrier/kT), with any zero-point term above, and with no entropy or tunnelling. They are for atoms that already lie as at that end, so the supply of a reactant isn't in them. A barrier under 0.15 eV has none, nor has a path with no top between its ends, or an end that is held or that lies over a dip. The isotope ratio is from the harmonic partition functions of the modes above. An error of 0.1 eV is a factor of 18 at 125 °C, and of 6 at 400 °C.", "forward at 125 °C": {"log10_per_second": {"HSE06": 9.9, "HISS": 10.4, "r²SCAN": 9.3, "r²SCAN+rVV10": 9.2, "RPBE": 7.3}, "spread_in_decades": 3.1, "rate_over_that_with_D_for_every_moving_H": 1.3}, "forward at 400 °C": {"log10_per_second": {"HSE06": 11.4, "HISS": 11.7, "r²SCAN": 11.0, "r²SCAN+rVV10": 10.9, "RPBE": 9.8}, "spread_in_decades": 1.9, "rate_over_that_with_D_for_every_moving_H": 1.2}, "reverse at 125 °C": {"log10_per_second": {"HSE06": 8.8, "HISS": 9.0, "r²SCAN": 10.0, "r²SCAN+rVV10": 10.0, "RPBE": 9.5}, "spread_in_decades": 1.2, "rate_over_that_with_D_for_every_moving_H": 1.2}, "reverse at 400 °C": {"log10_per_second": {"HSE06": 10.7, "HISS": 10.8, "r²SCAN": 11.4, "r²SCAN+rVV10": 11.4, "RPBE": 11.1}, "spread_in_decades": 0.7, "rate_over_that_with_D_for_every_moving_H": 1.0}}, "electrons_in_HSE06": {"gap of amorphous ZrO₂, eV": 5.06, "start": {"iao_charges": {"H251": 0.13, "H252": 0.0, "O88": -0.9, "Al124": 1.28}}, "top": {"iao_charges": {"H251": -0.03, "H252": 0.17, "O88": -0.85, "Al124": 1.31}, "localised orbitals over the valence edge of amorphous ZrO₂": [{"eV": -0.19, "spin": "both", "filling": 1.0, "largest_shares": {"O88": 0.16, "O232": 0.08, "H251": 0.06, "O245": 0.05}}]}, "end": {"iao_charges": {"H251": -0.25, "H252": 0.33, "O88": -0.79, "Al124": 1.21}, "localised orbitals over the valence edge of amorphous ZrO₂": [{"eV": 0.1, "spin": "both", "filling": 1.0, "largest_shares": {"H251": 0.24, "O232": 0.23, "O245": 0.09, "O88": 0.05}}]}}, "ends_in_HSE06": {"start": [{"atom": "H251", "bonds_angstrom": {"H252": 0.762}}, {"atom": "H252", "bonds_angstrom": {"H251": 0.762, "Al124": 1.696}, "bond_angles_degrees": [87.0]}, {"atom": "O88", "bonds_angstrom": {"Al131": 1.772, "Al124": 1.948, "Zr13": 2.167}, "bond_angles_degrees": [90.0, 134.3, 134.4]}, {"atom": "Al124", "bonds_angstrom": {"H252": 1.696, "O220": 1.739, "O228": 1.753, "O176": 1.888, "O88": 1.948}}], "end": [{"atom": "H251", "bonds_angstrom": {"Al124": 1.574}}, {"atom": "H252", "bonds_angstrom": {"O88": 1.0}}, {"atom": "O88", "bonds_angstrom": {"H252": 1.0, "Al131": 1.78, "Zr13": 2.152}, "bond_angles_degrees": [90.2, 105.8, 163.7]}, {"atom": "Al124", "bonds_angstrom": {"H251": 1.574, "O220": 1.703, "O176": 1.753, "O228": 1.772}, "bond_angles_degrees": [100.9, 106.3, 107.0, 110.6, 113.5, 118.7]}]}, "near_atoms_in_HSE06_angstrom": {"start": {"H252": [0.68, 0.14, 0.56], "H251": [0.96, -0.07, 1.24], "O88": [-0.88, 0.06, -0.74], "Al124": [-0.86, -0.18, 1.19], "O74": [1.14, -1.68, -0.67], "O232": [0.05, 2.33, 0.77], "Al158": [1.68, 1.96, -0.07], "O220": [-0.5, -1.85, 1.55], "Zr13": [0.52, -0.36, -2.33], "O245": [2.75, 0.44, 0.21], "O228": [-2.6, 0.03, 1.06], "Al131": [-2.62, 0.41, -0.68], "O66": [1.46, 1.65, -1.82], "O95": [1.81, -0.73, 2.5], "Al156": [2.85, -1.22, -0.63], "O176": [-0.65, 0.66, 2.87], "Al134": [-1.51, 2.95, 0.06], "Al155": [1.17, -2.45, 2.1], "O247": [-2.94, 2.13, -0.77], "O83": [-0.1, -2.24, -2.83], "O118": [-0.47, 1.09, -3.43], "Al159": [3.5, -0.39, 1.86], "Al163": [1.2, 0.67, 3.62], "O82": [-3.46, -0.43, -1.91], "Al140": [-3.79, 0.04, 2.35]}, "top, those over 0.1 Å from the start": {"H252": [0.0, 0.0, 0.0], "H251": [0.55, 0.0, 0.61], "O88": [-0.92, 0.02, -1.19], "Al124": [-0.81, -0.23, 1.55], "O74": [1.08, -1.71, -0.75], "O220": [-0.55, -1.91, 1.65], "Zr13": [0.55, -0.39, -2.5], "O245": [2.6, 0.38, 0.24], "O228": [-2.44, 0.09, 1.05], "O95": [1.68, -0.7, 2.5], "O176": [-0.67, 0.7, 3.03], "O83": [-0.08, -2.31, -2.91], "O118": [-0.37, 1.14, -3.58], "Al159": [3.4, -0.39, 1.85], "O82": [-3.55, -0.44, -1.87]}, "end, those over 0.1 Å from the start": {"H252": [-0.45, 0.09, -0.5], "H251": [0.33, 0.26, 0.5], "O88": [-1.06, 0.01, -1.28], "Al124": [-0.73, -0.24, 1.56], "O74": [1.04, -1.63, -0.78], "O232": [-0.03, 2.5, 0.89], "Al158": [1.54, 1.87, 0.01], "O220": [-0.54, -1.93, 1.66], "Zr13": [0.61, -0.39, -2.57], "O245": [2.64, 0.41, 0.29], "O228": [-2.41, 0.07, 1.08], "O66": [1.29, 1.62, -1.74], "O95": [1.71, -0.71, 2.53], "Al156": [2.75, -1.19, -0.61], "O176": [-0.63, 0.71, 3.03], "O83": [-0.08, -2.3, -2.93], "O118": [-0.34, 1.13, -3.61], "O82": [-3.63, -0.45, -1.84]}}, "run_times": ["r²SCAN relaxation in our DFT code (250 atoms): 46 s on 16 vCPUs (AMD EPYC).", "r²SCAN single point with a search for lower states in our DFT code, 4 runs (250 to 252 atoms): 138 to 193 s each on 16 vCPUs (AMD EPYC).", "sketches of the reaction's routes from a model of springs: 3 s on 2 vCPUs (AMD EPYC).", "searches for saddles and their ends with a learned potential, and not DFT (252 atoms): 50 s on one shared H100.", "r²SCAN single point in our DFT code, 3 runs (252 atoms): 33 to 62 s each on 16 vCPUs (AMD EPYC, Intel Xeon).", "r²SCAN relaxation of a reaction's end in our DFT code, 2 runs (252 atoms): 248 to 287 s each on 16 vCPUs (Intel Xeon).", "r²SCAN elastic band in our DFT code (252 atoms): 589 s on 16 vCPUs (AMD EPYC).", "HSE06 relaxation in our DFT code (250 atoms): 357 s on 16 vCPUs (AMD EPYC).", "HSE06 single point with a search for lower states in our DFT code, 4 runs (250 to 252 atoms): 613 to 2,222 s each on 32 vCPUs (AMD EPYC, Intel Xeon).", "HSE06 relaxation of a reaction's end in our DFT code, 2 runs (252 atoms): 607 to 932 s each on 16 vCPUs (Intel Xeon, Intel Xeon 6975P-C).", "HSE06 elastic band in our DFT code (252 atoms): 103 s on one H100.", "HISS single point with a search for lower states in our DFT code, 4 runs (250 to 252 atoms): 638 to 1,563 s each on 32 vCPUs (AMD EPYC, Intel Xeon).", "RPBE single point with a search for lower states in our DFT code, 4 runs (250 to 252 atoms): 74 to 241 s each on 16 vCPUs (AMD EPYC, Intel Xeon).", "r²SCAN+rVV10 single point with a search for lower states in our DFT code, 4 runs (250 to 252 atoms): 96 to 220 s each on 16 vCPUs (AMD EPYC, Intel Xeon).", "r²SCAN displacements of hydrogen in our DFT code, 3 runs (252 atoms): 399 to 519 s each on 16 vCPUs (Intel Xeon)."]}